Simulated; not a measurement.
{"reaction": "Zr(SH)4 → Zr(SH)3 + SH", "what": "Loss of SH from tetrakis(sulfanyl)zirconium as a radical, in the gas", "ligands": {"SH": "sulfanyl"}, "about": "Each species is calculated as one uncharged molecule in vacuum, in its lowest form found, whatever its form in a real solid, liquid or vapour. Molecules are chosen to fill series, and some have never been made.", "series": ["Loss of SH from M(SH)4 as a radical, in the gas", "Loss of X from ZrX4 as a radical, in the gas", "Loss of SH from Zr(SH)Z3 as a radical, in the gas"], "method": {"program": "The DFT code, in Gaussian basis sets, with all electrons and scalar relativity (X2C).", "structures": "Shapes, conformers and spins were searched with the learned potential OrbMol-v2. The lowest few of each spin were then relaxed in PBE0-D3(BJ), which also gave the harmonic vibrations. That used x2c-TZVPPall on C and H, and the energies' basis on other atoms.", "energies": "Single points on those structures, each with a search for lower electronic states, in x2c-TZVPPall (quadruple zeta from K on) with added diffuse functions, and with no counterpoise correction. Open shells are unrestricted, and so is a singlet where that lowers it. Each species has the spin that is lowest in ωB97M-V, which is the main method. ωB97M(2) is a double hybrid. Its second-order term can fail badly for a partly filled d shell, above all in the first row.", "CCSD(T)": "On restricted Hartree–Fock orbitals, in x2c-TZVPPall, plus MP2's change on going to x2c-QZVPPall with added diffuse functions. Hf to Hg instead have cc-pwCVTZ-PP and cc-pwCVQZ-PP, with core potentials. The valence is correlated, with any shells just under it, and the rest is frozen. It isn't extrapolated to a complete basis.", "thermal_terms": "An ideal gas at 1 bar, of rigid rotors with PBE0-D3(BJ)'s unscaled harmonic vibrations. The entropy of modes under about 100 cm⁻¹ is damped by Grimme's formula. Only one conformer counts, so entropies and free energies of floppy molecules are rough. All the methods share these terms, and the spin–orbit shift.", "charges_and_bond_orders": "Intrinsic charges and spin populations come from the DFT code's own form of intrinsic atomic orbitals, and bond orders are Wiberg–Mayer indices in similar orbitals.", "spin_orbit_coupling": "Its shift is that of self-consistent two-component PBE0, in a triple-zeta basis with spin–orbit core potentials on heavy atoms. A light degenerate radical has its first-order lowering instead, and a free F, Cl or Br atom has its hydride's shift plus that lowering (an atom's from the DFT code's built-in PBE atom)."}, "check_against_measurements": "This reaction counts as unchecked, as the check had too few cases like it. On 30 measured transition metals' bond enthalpies (nearly all to F, Cl or methyl, and none of them to Zr or Hf), ωB97M-V is off by a mean of 18 kJ/mol (4.8%), and passes the marks that were set beforehand.", "check_of_the_search": "Of 139 random reactions that were searched again, with 2.5 times the effort and other random starts, 0 of 263 species and 2 of 32 saddles came out over 4 kJ/mol lower. The largest fall in a barrier was 41 kJ/mol (13%). The reaction enthalpies moved by a mean of 0.1 kJ/mol (0.04%). That leaves out 1 whose repeat hadn't ended.", "products_less_reactants": {"enthalpy_at_298_K_kJ_per_mol": {"ωB97M-V": 368.3, "PBE0-D3(BJ)": 370.6, "r²SCAN-D4": 370.5, "ωB97M(2)": 372.9, "CCSD(T)": 369.4}, "agreement": "The 5 values agree on its sign. They span 5 kJ/mol, or 1% of ωB97M-V's.", "its_parts_kJ_per_mol": {"ωB97M-V electronic energy": 376.7, "spin–orbit shift": -2.3, "PBE0-D3(BJ) zero-point energy": -8.9, "heating to 298 K": 2.8}, "PBE0-D3(BJ)_entropy_at_298_K_J_per_mol_K": 165, "ωB97M-V_Gibbs_energy_at_1_bar_kJ_per_mol": {"298 K": 319, "500 K": 285, "700 K": 250}, "D3(BJ)_dispersion's_part_of_PBE0's_value_kJ_per_mol": 12.0}, "the_broken_bond_in_PBE0-D3(BJ)": {"ligand": "SH", "distances_Å": {"Zr–S": 2.423}, "bond_order": 1.1, "relaxed_force_constant_N_per_m": 191, "ligand's_intrinsic_charge_e": -0.27, "ligand's_Bader_charge_e": -0.54, "electronic_energy_to_part_the_unrelaxed_fragments_kJ_per_mol": 399, "their_relaxation_afterwards_kJ_per_mol": {"the rest": -20, "the ligand": 0}}, "ceilings_on_the_rate": {"method": "A rough ceiling, as no path was searched: the equilibrium constant, times the rate at which the two products would rejoin if every collision of hard spheres 5 Å across did so, and at most kT/h. A barrier to rejoining, a change of spin or the need to line up makes the real rate lower, perhaps by powers of ten. It's the forward rate alone, in the high-pressure limit, so a small molecule at a reactor's pressure can be far slower, and a surface far faster. The rates aren't checked against measurements, and an error of 10 kJ/mol changes one 8-fold at 300 °C. The methods share their entropies, whose error can be tenfold too, and isn't in the spread.", "200 °C": {"log10_of_the_rate_per_s": {"ωB97M-V": -22.1, "PBE0-D3(BJ)": -22.3, "r²SCAN-D4": -22.3, "ωB97M(2)": -22.6, "CCSD(T)": -22.2}, "spread_across_methods_in_powers_of_ten": 0.5, "in_ωB97M-V": {"set_by": "the products' parting", "ΔH_kJ_per_mol": 367, "log10_of_the_prefactor_of_exp(−ΔH/RT)_per_s": 18.5}}, "300 °C": {"log10_of_the_rate_per_s": {"ωB97M-V": -15.0, "PBE0-D3(BJ)": -15.2, "r²SCAN-D4": -15.2, "ωB97M(2)": -15.4, "CCSD(T)": -15.1}, "spread_across_methods_in_powers_of_ten": 0.4, "in_ωB97M-V": {"set_by": "the products' parting", "ΔH_kJ_per_mol": 367, "log10_of_the_prefactor_of_exp(−ΔH/RT)_per_s": 18.4}}, "400 °C": {"log10_of_the_rate_per_s": {"ωB97M-V": -10.0, "PBE0-D3(BJ)": -10.2, "r²SCAN-D4": -10.2, "ωB97M(2)": -10.4, "CCSD(T)": -10.1}, "spread_across_methods_in_powers_of_ten": 0.4, "in_ωB97M-V": {"set_by": "the products' parting", "ΔH_kJ_per_mol": 366, "log10_of_the_prefactor_of_exp(−ΔH/RT)_per_s": 18.4}}}, "species": [{"species": "Zr(SH)4", "name": "tetrakis(sulfanyl)zirconium", "formula": "H4S4Zr", "spin": "singlet", "starts_relaxed": {"by the learned potential": 32, "by DFT, until clearly higher": 3}, "in_PBE0-D3(BJ)": {"bonds_to_the_centre": [{"ligand": "SH", "count": 4, "distances_Å": {"Zr–S": 2.423}, "bond_order": 1.1, "relaxed_force_constant_N_per_m": 191, "ligand's_intrinsic_charge_e": -0.27}], "angles_degrees": {"S–Zr–S": [109, 110]}, "centre's_charge_e": {"intrinsic": 1.08, "Bader": 2.14}, "dipole_moment_D": 0.0, "highest_filled_level_eV": -7.9, "orbital_gap_eV": 5.44, "zero_point_energy_kJ_per_mol": 90.7, "entropy_at_298_K_J_per_mol_K": 437, "strongest_harmonic_infrared_bands_[cm⁻¹,km/mol]": [[219, 31], [357, 109], [390, 62], [496, 90], [2659, 24]], "atoms_Å": "Zr 0.000 0.000 0.000; S -1.663 1.760 0.078; H -0.680 2.622 0.410; S -0.940 -1.926 -1.129; H -1.676 -2.170 -0.023; S 1.961 0.744 -1.212; H 1.140 1.240 -2.162; S 0.646 -0.577 2.262; H 1.223 -1.696 1.775"}}, {"species": "Zr(SH)3", "name": "tris(sulfanyl)zirconium", "formula": "H3S3Zr", "spin": "doublet", "⟨S²⟩_in_ωB97M-V": 0.752, "starts_relaxed": {"by the learned potential": 32, "by DFT, until clearly higher": 6}, "in_PBE0-D3(BJ)": {"bonds_to_the_centre": [{"ligand": "SH", "count": 1, "distances_Å": {"Zr–S": 2.4}, "bond_order": 1.09, "relaxed_force_constant_N_per_m": 166, "ligand's_intrinsic_charge_e": -0.31}, {"ligand": "SH", "count": 2, "distances_Å": {"Zr–S": 2.429}, "bond_order": 1.1, "relaxed_force_constant_N_per_m": 187, "ligand's_intrinsic_charge_e": -0.3}], "angles_degrees": {"S–Zr–S": [119, 120]}, "centre's_charge_e": {"intrinsic": 0.92, "Bader": 1.74}, "centre's_intrinsic_spin_population": 1.05, "dipole_moment_D": 0.94, "highest_filled_level_eV": -5.79, "orbital_gap_eV": 3.45, "zero_point_energy_kJ_per_mol": 65.6, "entropy_at_298_K_J_per_mol_K": 406, "strongest_harmonic_infrared_bands_[cm⁻¹,km/mol]": [[147, 14], [337, 28], [375, 69], [483, 72], [507, 30]], "atoms_Å": "Zr 0.000 0.000 0.000; S -1.638 1.444 -0.997; H -2.306 0.252 -0.926; S 0.210 -0.105 2.417; H 1.188 -1.022 2.257; S 1.694 -1.030 -1.406; H 1.179 -0.389 -2.474"}}, {"species": "SH", "name": "sulfanyl radical", "formula": "HS", "smiles": "[SH]", "spin": "doublet", "⟨S²⟩_in_ωB97M-V": 0.753}], "run_times": ["search over shapes, conformers and spins, with the learned potential OrbMol-v2, 3 runs (2 to 9 atoms): 11 to 73 s each on 4 vCPUs (AMD EPYC).", "PBE0-D3(BJ) relaxations and vibrations, in the DFT code, 3 runs (2 to 9 atoms): 5 to 1,722 s each on 4 vCPUs (AMD EPYC, Intel Xeon).", "single points in four functionals, with PBE0's charges and bond orders, in the DFT code, 3 runs (2 to 9 atoms): 8 to 153 s each on 4 vCPUs (AMD EPYC, Intel Xeon).", "PBE0 single points without and with spin–orbit coupling, in the DFT code, 3 runs (2 to 9 atoms): 4 to 92 s each on 4 vCPUs (AMD EPYC).", "CCSD(T) in a triple-zeta basis, and MP2 in a quadruple-zeta one, in the DFT code (9 atoms): 59 s on 16 vCPUs (Intel Xeon).", "CCSD(T) in a triple-zeta basis, and MP2 in a quadruple-zeta one, in the DFT code (7 atoms): 227 s on 8 vCPUs (AMD EPYC).", "CCSD(T) in a triple-zeta basis, and MP2 in a quadruple-zeta one, in the DFT code (2 atoms): 4 s on 4 vCPUs (AMD EPYC).", "PBE0-D3(BJ) single points of the two unrelaxed fragments, in the DFT code (7 atoms): 15 s on 4 vCPUs (AMD EPYC)."]}